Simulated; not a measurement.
{"formula": "Cs2AgRuCl6", "space_group": "P-3m1", "property": "relaxed structure and formation energy", "method": {"name": "r²SCAN+rVV10", "program": "dft"}, "notes": ["The hull is built from a list of measured and predicted phases of these elements, in the same method. Most of those were relaxed by a learned potential and then loosely by DFT, which in a few left the potential's cell as it was.", "In our tests the cohesive energies of 22 transition metals missed by 0.4 eV per atom on average, and a compound carries its elements' errors in proportion.", "The formation energy is relative to bcc Cs, fcc Ag, hcp Ru and Cl₂ molecules.", "Our list of phases has no other structure of this formula, so none was compared.", "Without a U, the gap in r²SCAN+rVV10 of a compound with moments on an open d shell can be several times too narrow.", "The calculation leaves out spin–orbit coupling, which is strong on Ru, and can change or remove the moments, and with them the order and any gap.", "r²SCAN+rVV10 can choose the wrong magnetic order, or give one to a crystal that really has none."], "caution": "Some of these results are doubtful; see the notes after them.", "values": {"formation_energy_eV_per_atom": -1.457, "energy_above_hull_meV_per_atom": 12, "cohesive_energy_eV_per_atom": 3.39, "band_gap_eV": 0.3, "gap_is_direct": false, "least_direct_gap_eV": 0.63, "density_g_per_cm3": 4.17, "volume_Å3_per_atom": 27.35, "magnetic_order": "ferromagnetic", "kind_of_order_is_decided_in_this_method": false, "net_moment_μB_per_formula_unit": 1.0, "dimensions_of_bonding": 3, "is_polar": false, "nearest_neighbours_Å": {"Ru–Cl": 2.4, "Ag–Cl": 2.69, "Cs–Cl": 3.58}, "neighbours": {"Cs": "12 Cl (6 at 3.58, 3 at 3.63 and 3 at 3.88 Å) [CsCl₁₂ anticuboctahedron]", "Ag": "6 Cl at 2.69 Å and 2 Ru at 3.11 Å [AgCl₆ octahedron, angles 80 to 100°]", "Ru": "6 Cl at 2.40 Å and 2 Ag at 3.11 Å [RuCl₆ octahedron]", "Cl": "1 Ru at 2.40 Å, 1 Ag at 2.69 Å (Ru–Cl–Ag 75°) and 4 Cs (2 at 3.58, 1 at 3.63 and 1 at 3.88 Å)"}, "lowest_mixture_of_other_formulas": [{"formula": "Cs3Ru2Cl9", "space_group": "P6_3/mmc", "share_of_atoms": 0.7, "formation_energy_eV_per_atom": -1.57, "structure_is_from": "the Materials Project"}, {"formula": "CsAgCl2", "space_group": "Cmcm", "share_of_atoms": 0.2, "formation_energy_eV_per_atom": -1.518, "structure_is_from": "the Materials Project"}, {"formula": "AgCl", "space_group": "Fm-3m", "share_of_atoms": 0.1, "formation_energy_eV_per_atom": -0.673, "structure_is_from": "the Materials Project"}], "energy_above_that_mixture_meV_per_atom": 12}, "structure": {"cell": {"a": 7.126, "c": 6.22}, "sites": [["Cs", "2d", "1/3", "2/3", 0.2361], ["Ag", "1a", 0, 0, 0], ["Ru", "1b", 0, 0, 0.5], ["Cl", "6i", 0.1626, 0.8374, 0.7118]], "relaxed_in": "r²SCAN+rVV10", "before_relaxation": {"source": "a calculated one, made by putting other elements into a structure from the Materials Project or the Crystallography Open Database and relaxing it with the learned potential PET-OMat", "space_group": "P-3m1", "cell": {"a": 7.41, "c": 6.681}, "sites": [["Cs", "2d", "1/3", "2/3", 0.285], ["Ag", "1a", 0, 0, 0], ["Ru", "1b", 0, 0, 0.5], ["Cl", "6i", 0.1517, 0.8483, 0.7085]]}}, "notes_on_the_results": {"notes": ["DFT reaches this structure both by itself and after a learned potential has taken the relaxation's first steps. No distortion of lower symmetry was looked for, except any that an order of spins or orbitals brings, so the crystal may be unstable against one.", "Another state ties with parallel spins, which are shown by convention.", "The lowest orders that were compared lie within 1 meV per magnetic atom of each other, so in this method the crystal would order only below about 10 K, if at all, unless other pairs of spins couple more strongly.", "Through its 6 Cl, Ag shares faces with 2 Ru. Through its 6 Cl, Ru shares faces with 2 Ag. That count leaves out Cs.", "The magnetic order is undecided, since the lowest states are too close to rank with confidence.", "The gap depends on the order: in r²SCAN+rVV10 and on the same k-points, another state, with opposed spins and no net moment, has a gap that is 0.22 eV wider.", "The band gap is indirect, from M to A. Both edges of the gap belong to the minority spin. The least direct gap within one spin lies at M."], "on_the_method": {"known_error": "On compounds with a large volume per atom in our tests, it missed measured formation enthalpies by 0.06 eV per atom and volumes by 1.7% on average. Its competing phases and elements may have used any of our builds. Put on one zero, their energies agreed within 0.13 meV per atom in nine of ten, but about one magnetic run in fifty ended in another state."}}, "run_times": {"relaxation_and_ground_state": ["r²SCAN+rVV10 single point, 4 runs (10 atoms): from 9 s (80 k-points, light settings) to 16 s (96 k-points, spin-polarised, light settings) on 4 vCPUs (Intel Xeon), summing to 53 s.", "r²SCAN+rVV10 single point, 9 runs (spin-polarised): from 7 s (10 atoms, 6×6×6 k-mesh) to 36 s (20 atoms, 72 k-points, light settings) on 16 vCPUs, summing to 2.9 min.", "r²SCAN+rVV10 relaxation, 2 runs (10 atoms, spin-polarised): 7 s (80 k-points, 5 steps) and 26 s (162 k-points, 6 steps) on 16 vCPUs (Intel Xeon).", "r²SCAN+rVV10 single point, 2 runs (10 atoms, spin-polarised): 36 s (5×5×5 k-mesh, light settings) and 81 s (36 k-points) on 4 vCPUs (Intel Xeon).", "r²SCAN+rVV10 single point, 3 runs (spin-polarised, light settings): from 8 s (10 atoms, 144 k-points) to 15 s (10 atoms, 150 k-points) on 16 vCPUs (Intel Xeon), summing to 38 s.", "r²SCAN+rVV10 relaxation (10 atoms, 4×4×4 k-mesh, spin-polarised, 5 steps): 73 s on 16 vCPUs (Intel Xeon).", "r²SCAN+rVV10 single point with band energies, 3 runs (10 atoms, 162 k-points, spin-polarised): from 12 s (bands at 20 k-points) to 14 s (bands at 11 k-points) on 16 vCPUs (Intel Xeon), summing to 40 s.", "Together these used 1.8 vCPU-hours."]}}